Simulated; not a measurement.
{"reaction": "[Co(H₂O)₆]²⁺ + CH₅N ⇌ [Co(CH₅N)(H₂O)₅]²⁺ + H₂O", "what": "Binding of CH₅N, to give Co(II) with 1 × methylamine, at a net charge of +2", "ligand": {"name": "methylamine", "as_a_neutral_molecule": "CH₅N", "SMILES_without_its_movable_protons,_and_with_its_donors_numbered": "C[NH2:1]"}, "about": "An equilibrium in water at 25 °C and infinite dilution, of the sort that decides what wet etches, cleans and polishes dissolve and keep in solution. A complex here has one central atom, and is given in its lowest form found, with whatever number of bound waters that has. Ions and ligands are crossed to fill series, so many of these species would really precipitate, polymerise or react further, or form too slowly to be seen, and none of that is considered.", "series": ["Binding of CH₅N, to give M(II) with 1 × methylamine, at a net charge of +2", "Binding of L, with a charge of 0, to give Co(II) with 1 × L, at a net charge of +2", "Binding of CH₅N, to give Co(II) with n × methylamine, at a net charge of +2"], "method": {"solvent": "There are two models of the water, both inside a continuum. The fuller one gives each solute 12 explicit outer waters, beyond any that are bound to its centre. The other has no outer waters. The continuum has no hydrogen bonds, and hydrates small or highly charged ions too weakly, so without outer waters a reaction that neutralises charge is often too favourable by many powers of ten.", "structures": "The learned potential OrbMol-v2, with a cheap continuum and corrections from DFT, searched the number of bound waters, the donors, the protons' places, the shape and the conformation. The lowest forms were then relaxed in B3LYP-D4 by PySCF, in C-PCM water with SMD's radii, with def2-SVP on H to F, def2-TZVP on heavier atoms (less the main groups' f functions), and diffuse functions on N, chalcogens and halogens. They were ranked by their free energy in ωB97M-V, the main method, less 8 kJ/mol for each bound water, which is our estimate of its gain from outer waters. The lowest was given outer waters, as were any close second and any likely form with one or two more bound waters, which may last only among outer ones. The lowest of those was then taken, by that method and the potential's vibrations, or by DFT's own where those were in doubt. It's used in every method. The model with no outer waters uses the form from which that cluster was begun, which needn't be its own lowest. Except under its clusters, a species is described below as it is with no outer waters.", "outer_waters": "The learned potential searched about 250 arrangements of the outer waters on that form, and B3LYP-D4 relaxed the whole of the likeliest cluster in which the solute keeps its protons and ligands. Its vibrations are from one-sided differences of DFT's forces, less the potential's estimate of their anharmonic error. A solute X has the chemical potential of X(H₂O)₁₂, less that of (H₂O)₁₂ at a twelfth of the liquid's concentration. One minimum so stands for the liquid's many arrangements. Bound waters may come off as it relaxes, which leaves more than 12 outer ones, and those further ones are subtracted at water's own chemical potential. The solute's conformation isn't searched again among the waters, so it may keep an inner hydrogen bond that they would really open. A free ligand, or an ion with only water's ligands, usually has the mean of two or three independent searches. Any CCSD(T) value with outer waters is ωB97M-V's, plus what CCSD(T) changes in the reaction without them, in which each proton is for this counted as H₃O⁺ less H₂O. There is none if a species has another form among the waters.", "free_energies": "All methods share the terms for nuclear motion: a rigid rotor with B3LYP-D4's unscaled harmonic vibrations, from differences of its forces, with Grimme's free-rotor entropy for modes under about 100 cm⁻¹. Small imaginary wavenumbers, which waters' nearly free turns often give, count as real. The terms include the spin's multiplicity and the symmetry number, which for a complex and its clusters is that of its donors on the nearest ideal polyhedron, halved if it's chiral and its ligand isn't. A linear complex has the whole molecule's, if that is larger. Other forms, conformers and orbital degeneracy aren't counted. Solutes are at 1 mol/L, and water is the pure liquid.", "energies": "Final energies are single points by PySCF, in the def2-TZVPD basis with density fitting, in SMD's continuum of water at 25 °C, with SMD18's radii for Br and I and at least 2 Å for each metal. Elements past Kr have def2's scalar-relativistic core potentials, and there is no other relativity, no spin–orbit coupling and no counterpoise correction. The second continuum is C-PCM, with 1.2 times the van der Waals radii (1.32 Å for H, and at least 2.4 Å for metals) and no surface tensions. The values in a vacuum are on the same structures. There most ions with two or more negative charges don't bind their last electrons, which only the basis holds in. Open shells are unrestricted. Several fillings of the centre's open shell were tried where its levels lie close.", "water": "With outer waters, a water molecule's chemical potential is the step from (H₂O)₁₂ to (H₂O)₁₃, by the means of about 16 searches of each. Without them, it's that of one molecule in the continuum, at 55.34 mol/L.", "properties": "Charges, spins and Wiberg's bond orders are of ωB97M-V's orbitals in SMD, in intrinsic atomic orbitals that are built on the free atoms' Hartree–Fock orbitals. The frontier levels are that calculation's too, where the lowest empty one is often a diffuse state, and the dipole is about the centre of mass.", "tests": "Of 464 species that were searched again with twice the starts, 13 came out over 14 kJ/mol lower with outer waters, which is 2.5 powers of ten in a constant, and 13 as much higher. The largest fall was 25 kJ/mol. Of 925 searches of outer waters on ions that had several, 1 ended over 25 kJ/mol above their middle one, or the lower of two. Such a stray is left out, but wouldn't be noticed in a complex with a ligand, which nearly always has only one. In 189 reactions with no outer waters, ωB97M-V/def2-QZVPPD was 2.9 kJ/mol from the main method on average (4.2% of their free energies' mean size). In 189 reactions with no outer waters, ωB97M-V by Psi4 was 0.9 kJ/mol from the main method on average (1.3% of their free energies' mean size).", "runs": "The runs below include those on rival forms, whose warnings needn't apply to the forms that are used."}, "results": [{"model": "with 12 outer waters", "equation": "[Co(H₂O)₆]²⁺ + CH₅N ⇌ [Co(CH₅N)(H₂O)₅]²⁺ + H₂O", "known_error": "Against 553 binding constants that were measured, or follow from measured constants, ωB97M-V's values with 12 outer waters were 2.5 powers of ten off on average (50% of their mean size), with a mean error of +1.8. The other methods' average misses were: PBE0-D3(BJ) 3.3, r²SCAN-D4 2.9, CCSD(T) 2.5 (on 131). Between like-charged cases that differ only in the ion or the ligand, the 2741 changes were off by 67% of their measured mean size, and 92% of the 1754 of a power of ten or more had the right sign. Within one oxidation state, the 2708 changes were off by 67% of their measured mean size, and 92% of the 1736 of a power of ten or more had the right sign. The check of ωB97M-V, whose marks were 2 powers of ten, 50% and 85%, was missed. For the 270 with a ligand that we class, like this one, as binding by one donor, the mean error was +0.3, with a standard deviation of 1.9. For the 78 with this case's charges, the mean error was +2.4, with a standard deviation of 1.8. For the 52 with this ion, the mean error was +2.8, with a standard deviation of 2.4. For the 2 with this ligand, the mean error was +2.9.", "scatter": "Independent searches of one solute's outer waters scatter by about 6 kJ/mol, which here is a standard deviation of about 1.3 in the value.", "log₁₀ K of binding": {"ωB97M-V": 4.1, "PBE0-D3(BJ)": 4.5, "r²SCAN-D4": 3.9}, "agreement": "The 3 methods agree in sign, and span 0.6, or 15% of ωB97M-V's value. They share the structures and the model of the water, whose errors aren't in that spread."}, {"model": "with no outer waters", "equation": "[Co(H₂O)₆]²⁺ + CH₅N ⇌ [Co(CH₅N)(H₂O)₅]²⁺ + H₂O", "known_error": "Against 553 binding constants that were measured, or follow from measured constants, ωB97M-V's values with no outer waters were 9.3 powers of ten off on average (185% of their mean size), with a mean error of +9.3. The other methods' average misses were: PBE0-D3(BJ) 10.0, r²SCAN-D4 10.1, LC-ωPBE-D3(BJ) 10.4, CCSD(T) 9.1 (on 188). Between like-charged cases that differ only in the ion or the ligand, the 2741 changes were off by 121% of their measured mean size, and 93% of the 1754 of a power of ten or more had the right sign. Within one oxidation state, the 2708 changes were off by 120% of their measured mean size, and 93% of the 1736 of a power of ten or more had the right sign. The check of ωB97M-V, whose marks were 2 powers of ten, 50% and 85%, was missed. For the 270 with a ligand that we class, like this one, as binding by one donor, the mean error was +6.9, with a standard deviation of 5.1. For the 78 with this case's charges, the mean error was +4.3, with a standard deviation of 3.5. For the 52 with this ion, the mean error was +7.8, with a standard deviation of 5.1. For the 2 with this ligand, the mean error was +3.0.", "log₁₀ K of binding": {"ωB97M-V": 3.6, "PBE0-D3(BJ)": 4.1, "r²SCAN-D4": 3.7, "LC-ωPBE-D3(BJ)": 4.6}, "agreement": "The 4 methods agree in sign, and span 1.0, or 28% of ωB97M-V's value. They share the structures and the model of the water, whose errors aren't in that spread.", "in_another_continuum": {"ωB97M-V in C-PCM": 4.7}}], "free_energy's_parts_kJ_per_mol": {"ωB97M-V energy in a vacuum": -82.3, "ωB97M-V SMD solvation": 44.8, "B3LYP-D4 nuclear motion, with spin and symmetry": 17.0, "total with no outer waters": -20.5, "ωB97M-V change to the model with outer waters": -2.7, "total with 12 outer waters": -23.2}, "species": [{"species": "[Co(H₂O)₆]²⁺", "spin": "quartet", "spins_tried": ["quartet"], "ωB97M-V_⟨S²⟩": 3.754, "coordination_number": 6, "shape": "octahedral", "bonds_to_the_centre": [{"donor": "H₂O", "B3LYP-D4_lengths_Å": [2.112, 2.113, 2.113, 2.126, 2.126, 2.126], "ωB97M-V_bond_orders": [0.16, 0.16, 0.16, 0.16, 0.16, 0.16]}], "ωB97M-V_charges_e": {"Co": 1.44, "H₂O, on average": 0.09}, "ωB97M-V_spin_on_the_centre": 2.8, "most_positive_proton": {"on": "O", "ωB97M-V_charge_e": 0.436, "B3LYP-D4_bond_length_Å": 0.971}, "ωB97M-V_levels_eV": {"highest filled": -10.672, "lowest empty": 0.311}, "ωB97M-V_dipole_D": 8.37, "ωB97M-V_SMD_solvation_energy_kJ_per_mol": -928.8, "B3LYP-D4_zero_point_energy_kJ_per_mol": 384.8, "B3LYP-D4_symmetric_stretch_of_the_bonds_to_the_centre_cm⁻¹": 346, "symmetry_number": 24, "searched": {"relaxations by the learned potential": 396, "constitutions ranked by DFT": 13, "forms that DFT began to relax": 12}, "other_forms": [{"form": "[Co(H₂O)₅]²⁺", "spin": "quartet", "shape": "trigonal bipyramidal", "donors": {"H₂O": 5}, "free_energy_above_it_with_no_outer_waters_kJ_per_mol": {"ωB97M-V": 27.5, "PBE0-D3(BJ)": 23.6, "r²SCAN-D4": 29.8, "LC-ωPBE-D3(BJ)": 21.7}}], "its_clusters_with_outer_waters": [{"hydrogen_bonds_given_to_the_outer_waters": 12, "hydrogen_bonds_taken_from_them": 6, "ωB97M-V_charge_on_them_e": 0.52, "B3LYP-D4_bonds_to_the_centre_Å": {"H₂O": [2.138, 2.142, 2.143, 2.153, 2.156, 2.156]}, "ωB97M-V_chemical_potential_less_that_with_no_outer_waters_kJ_per_mol": -12.3}, {"hydrogen_bonds_given_to_the_outer_waters": 12, "hydrogen_bonds_taken_from_them": 3, "ωB97M-V_charge_on_them_e": 0.63, "B3LYP-D4_bonds_to_the_centre_Å": {"H₂O": [2.072, 2.134, 2.137, 2.148, 2.15, 2.172]}, "ωB97M-V_chemical_potential_less_that_with_no_outer_waters_kJ_per_mol": -23.4}, {"hydrogen_bonds_given_to_the_outer_waters": 12, "hydrogen_bonds_taken_from_them": 4, "ωB97M-V_charge_on_them_e": 0.59, "B3LYP-D4_bonds_to_the_centre_Å": {"H₂O": [2.073, 2.13, 2.151, 2.156, 2.162, 2.167]}, "ωB97M-V_chemical_potential_less_that_with_no_outer_waters_kJ_per_mol": -14.9}]}, {"species": "CH₅N", "spin": "singlet", "most_positive_proton": {"on": "N", "ωB97M-V_charge_e": 0.294, "B3LYP-D4_bond_length_Å": 1.022}, "ωB97M-V_most_negative_donor's_charge_e": -0.73, "ωB97M-V_levels_eV": {"highest filled": -9.312, "lowest empty": 1.459}, "ωB97M-V_dipole_D": 1.86, "ωB97M-V_SMD_solvation_energy_kJ_per_mol": -15.6, "B3LYP-D4_zero_point_energy_kJ_per_mol": 166.5, "symmetry_number": 1, "searched": {"relaxations by the learned potential": 88, "constitutions ranked by DFT": 1, "forms that DFT began to relax": 2}, "its_clusters_with_outer_waters": [{"hydrogen_bonds_given_to_the_outer_waters": 1, "hydrogen_bonds_taken_from_them": 1, "ωB97M-V_charge_on_them_e": -0.14, "ωB97M-V_chemical_potential_less_that_with_no_outer_waters_kJ_per_mol": 17.2}, {"hydrogen_bonds_given_to_the_outer_waters": 1, "hydrogen_bonds_taken_from_them": 1, "ωB97M-V_charge_on_them_e": -0.12, "ωB97M-V_chemical_potential_less_that_with_no_outer_waters_kJ_per_mol": 16.0}, {"hydrogen_bonds_given_to_the_outer_waters": 0, "hydrogen_bonds_taken_from_them": 1, "ωB97M-V_charge_on_them_e": -0.13, "ωB97M-V_chemical_potential_less_that_with_no_outer_waters_kJ_per_mol": 8.6}]}, {"species": "[Co(CH₅N)(H₂O)₅]²⁺", "spin": "quartet", "spins_tried": ["quartet"], "ωB97M-V_⟨S²⟩": 3.754, "coordination_number": 6, "shape": "octahedral", "opposite_each_other": ["H₂O and H₂O", "H₂O and H₂O", "H₂O and amine N of CH₅N"], "bonds_to_the_centre": [{"donor": "amine N of CH₅N", "B3LYP-D4_lengths_Å": [2.119], "ωB97M-V_bond_orders": [0.23]}, {"donor": "H₂O", "B3LYP-D4_lengths_Å": [2.132, 2.133, 2.146, 2.15, 2.153], "ωB97M-V_bond_orders": [0.15, 0.15, 0.15, 0.14, 0.15]}], "ωB97M-V_charges_e": {"Co": 1.42, "CH₅N": 0.14, "H₂O, on average": 0.09}, "ωB97M-V_spin_on_the_centre": 2.79, "most_positive_proton": {"on": "O", "ωB97M-V_charge_e": 0.435, "B3LYP-D4_bond_length_Å": 0.971}, "ωB97M-V_levels_eV": {"highest filled": -9.99, "lowest empty": 0.421}, "ωB97M-V_dipole_D": 1.77, "ωB97M-V_SMD_solvation_energy_kJ_per_mol": -868.7, "B3LYP-D4_zero_point_energy_kJ_per_mol": 497.9, "symmetry_number": 4, "searched": {"relaxations by the learned potential": 132, "constitutions ranked by DFT": 5, "forms that DFT began to relax": 6}, "other_forms": [{"form": "[Co(CH₅N)(H₂O)₄]²⁺", "spin": "quartet", "shape": "trigonal bipyramidal", "donors": {"amine N of CH₅N": 1, "H₂O": 4}, "free_energy_above_it_with_no_outer_waters_kJ_per_mol": {"ωB97M-V": 22.7, "PBE0-D3(BJ)": 17.9, "r²SCAN-D4": 21.5, "LC-ωPBE-D3(BJ)": 16.4}}], "B3LYP-D4_harmonic_wavenumbers_cm⁻¹": "15 37 82 84 105 111 124 128 134 140 148 151 159 165 186 206 237 247 265 304 315 331 373 378 385 405 406 433 540 562 565 581 596 614 1003 1024 1047 1231 1331 1434 1456 1473 1582 1583 1586 1587 1588 1592 3037 3123 3147 3470 3534 3749 3752 3753 3754 3756 3826 3828 3829 3829 3832", "B3LYP-D4_atoms_Å": "Co 0.000 0.000 0.000; C 0.130 1.275 -2.823; N 0.181 -0.018 -2.112; H -0.820 1.779 -2.598; H 0.954 1.915 -2.477; H 0.216 1.147 -3.914; H 1.060 -0.491 -2.335; H -0.552 -0.633 -2.477; O 0.051 2.101 0.363; O 0.042 -2.152 0.010; O -0.223 -0.105 2.136; O 2.141 0.082 0.135; O -2.131 -0.073 -0.038; H -0.813 2.518 0.508; H 0.500 2.656 -0.295; H 0.493 -2.597 -0.725; H -0.830 -2.575 0.072; H 0.431 0.399 2.648; H -0.204 -1.002 2.507; H 2.615 -0.711 -0.163; H 2.493 0.277 1.018; H -2.564 -0.066 -0.907; H -2.592 0.599 0.490", "its_clusters_with_outer_waters": [{"hydrogen_bonds_given_to_the_outer_waters": 10, "hydrogen_bonds_taken_from_them": 4, "ωB97M-V_charge_on_them_e": 0.47, "B3LYP-D4_bonds_to_the_centre_Å": {"amine N of CH₅N": [2.132], "H₂O": [2.105, 2.153, 2.179, 2.189, 2.195]}, "ωB97M-V_chemical_potential_less_that_with_no_outer_waters_kJ_per_mol": -14.6}], "the_first_cluster's_B3LYP-D4_atoms_Å": "Co 0.000 0.000 0.000; C -0.225 1.393 -2.788; N 0.513 0.359 -2.038; H -1.288 1.123 -2.843; H -0.138 2.356 -2.270; H 0.162 1.507 -3.813; H 1.506 0.601 -2.041; H 0.446 -0.524 -2.546; O 0.292 2.074 0.496; O -0.358 -2.111 -0.401; O -0.536 -0.316 2.099; O 1.972 -0.526 0.516; O -2.127 0.376 -0.395; H -0.485 2.606 0.196; H 1.100 2.442 0.054; H 0.315 -2.497 -1.017; H -1.206 -2.192 -0.895; H -0.005 0.276 2.679; H -0.333 -1.254 2.345; H 2.541 -0.862 -0.218; H 2.512 0.152 0.998; H -2.225 1.344 -0.559; H -2.653 0.223 0.425; O 0.911 1.782 3.127; H 0.607 2.124 2.252; H 0.590 2.409 3.792; O -3.182 0.231 2.123; H -3.755 -0.433 2.533; H -2.250 -0.030 2.327; O -2.108 3.104 -0.241; H -2.669 3.192 0.574; H -2.346 3.833 -0.832; O 2.670 2.830 -0.536; H 3.030 2.259 -1.263; H 2.895 3.742 -0.771; O 3.374 1.440 1.793; H 3.235 2.064 1.047; H 2.659 1.655 2.428; O -3.570 2.961 2.032; H -3.465 1.991 2.178; H -3.166 3.381 2.806; O -2.527 -1.741 -2.053; H -2.576 -0.877 -1.579; H -3.422 -2.111 -2.051; O 3.390 -1.453 -1.635; H 2.702 -2.064 -1.999; H 4.178 -1.996 -1.482; O -0.586 -2.033 -4.006; H -1.360 -1.949 -3.401; H -0.903 -2.544 -4.766; O 3.732 1.162 -2.405; H 3.649 0.197 -2.214; H 3.507 1.263 -3.342; O 1.311 -3.040 -2.362; H 1.445 -3.995 -2.458; H 0.668 -2.774 -3.071; O -0.082 -2.983 2.205; H -0.234 -2.888 1.236; H -0.816 -3.525 2.530"}], "run_times": ["a search by a learned potential (OrbMol-v2, with a cheap continuum), with single points by B3LYP-D4 in C-PCM water in PySCF, 4 runs (3 to 22 atoms): 18 to 286 s each on 8 vCPUs (AMD EPYC).", "relaxation of the likeliest forms by B3LYP-D4 in C-PCM water, in PySCF, 3 runs (22 to 26 atoms): 819 to 1,910 s each on 8 vCPUs (AMD EPYC, Intel Xeon).", "a search by a learned potential (OrbMol-v2, with a cheap continuum), with single points and forces by B3LYP-D4 in C-PCM water in PySCF, 2 runs (22 to 26 atoms): 264 to 348 s each on 8 vCPUs (AMD EPYC).", "relaxation of the likeliest forms by B3LYP-D4 in C-PCM water, in PySCF, 2 runs (3 to 7 atoms): 17 to 32 s each on 4 vCPUs (AMD EPYC).", "vibrations by B3LYP-D4 in C-PCM water, in PySCF, 2 runs (3 to 7 atoms): 5 to 25 s each on 4 vCPUs (AMD EPYC).", "def2-TZVPD single points in PySCF, in four functionals in SMD water, and in ωB97M-V also in C-PCM and a vacuum, 9 runs (3 to 23 atoms): 11 to 761 s each on 4 vCPUs (AMD EPYC, Intel Xeon).", "vibrations by B3LYP-D4 in C-PCM water, in PySCF, 4 runs (16 to 23 atoms): 251 to 663 s each on 16 vCPUs (AMD EPYC, Intel Xeon).", "a search of outer waters by a learned potential (OrbMol-v2, with a cheap continuum), 7 runs (43 to 59 atoms): 645 to 1,036 s each on 32 vCPUs (AMD EPYC).", "relaxation with outer waters by B3LYP-D4 in C-PCM water, in PySCF, 7 runs (43 to 59 atoms): 284 to 1,806 s each on 16 vCPUs (AMD EPYC, Intel Xeon).", "vibrations with outer waters by B3LYP-D4 in C-PCM water, in PySCF, 16 runs (43 to 59 atoms): 957 to 2,280 s each on 32 vCPUs (AMD EPYC, Intel Xeon).", "def2-TZVPD single points in PySCF, in three functionals in SMD water, 3 runs (55 atoms): 1,372 to 1,709 s each on 16 vCPUs (AMD EPYC).", "def2-TZVPD single points in PySCF, in three functionals in SMD water, 3 runs (43 atoms): 706 to 747 s each on 8 vCPUs (AMD EPYC).", "def2-TZVPD single points in PySCF, in three functionals in SMD water (59 atoms): 1,029 s on 32 vCPUs (AMD EPYC)."]}